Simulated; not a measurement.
{"formula": "CaSb10O10S6", "space_group": "C2/c", "property": "surface energy and band edges", "of": {"face": "(1 0 0)", "terminations": ["Sb, with 2 S at 0.22 Å beneath it as cut", "Sb, with O at 0.33 Å beneath it as cut"]}, "method": {"name": "r²SCAN on a slab, with HSE06 for the band edges that are marked so", "program": "dft", "known_error": "We haven't tested such a face's values against measurement."}, "notes": ["The slab's two sides differ, so its energy and stress are their means, and any pair of numbers is in the order of the terminations.", "The slab is bare and stoichiometric. A learned potential (PET-OMat) chose its cut and starting positions, from which r²SCAN relaxed it, with its middle held. A reconstruction may have been missed.", "The values leave out spin–orbit coupling.", "The remaining notes are on the crystal's structure and ground state.", "The gap in r²SCAN is typically 20 to 30% too narrow, by our tests."], "caution": "Some of these results are doubtful; see the notes after them.", "structure": {"cell": {"a": 25.599, "b": 5.721, "c": 17.142, "beta": 117.58}, "sites": [["Ca", "4e", 0, 0.0513, 0.25], ["Sb", "8f", 0.0484, 0.4932, 0.9096], ["Sb", "8f", 0.0601, 0.056, 0.0836], ["Sb", "8f", 0.097, 0.3885, 0.7501], ["Sb", "8f", 0.1638, 0.1131, 0.4503], ["Sb", "8f", 0.2261, 0.4095, 0.1324], ["O", "8f", 0.0242, 0.1698, 0.4815], ["O", "8f", 0.0298, 0.3844, 0.1796], ["O", "8f", 0.0438, 0.1439, 0.6637], ["O", "8f", 0.0615, 0.2808, 0.8251], ["O", "8f", 0.0824, 0.2451, 0.3717], ["S", "8f", 0.1723, 0.0722, 0.3119], ["S", "8f", 0.1751, 0.2533, 0.6417], ["S", "8f", 0.2043, 0.4836, 0.9742]], "relaxed_in": "r²SCAN", "starting_structure": "a measured one from the Crystallography Open Database", "slab": {"atoms": 108, "thickness_A": 22.7, "surface_cell": {"a": 5.72, "b": 17.14, "gamma": 90.0}}}, "values": {"mean_surface_energy_J_per_m2": 0.21, "ionisation_energy_eV": null, "electron_affinity_eV": null, "mean_tensile_surface_stress_averaged_over_directions_N_per_m": -0.1, "outer_atoms_move_out_from_slab_middle_A": [{"Sb": -0.48}, {"Sb": -0.07}]}, "ground_state": {"method": "r²SCAN", "program": "dft", "energy_above_hull_meV_per_atom": 0, "magnetic_order": "none"}, "notes_on_the_results": {"notes": ["Once relaxed, the slab seems to have an electric field inside, which tilts its levels from one face to the other. So its levels are unreliable, and aren't given as values.", "Relaxing forms new Sb–O bonds of 2.15 Å in place of severed ones.", "It moves S atoms by up to 1.4 Å, so the values are of a face that has rearranged, and may no longer end as it was cut.", "The final run, on a finer mesh than the relaxation's, leaves forces of up to 0.12 eV/Å, so the moves are rough.", "The cut breaks 2.0 Sb–O (2.03 Å) bonds per nm², besides 4.1 Sb–S (3.14 to 3.17 Å) contacts, for the two new faces together."]}, "run_times": {"this_property": ["The learned potential PET-OMat, first guess at the structure, which DFT may not use (54 atoms): 17 s on 4 vCPUs (AMD EPYC).", "The learned potential PET-OMat, screening and relaxations of candidate slabs, 4 runs: from 2.8 min (at most 128 atoms, 1 face) to 15 min (at most 128 atoms, 10 faces) on 16 vCPUs, summing to 29 min.", "r²SCAN single point, 13 runs: from 12 s (54 atoms, 3 k-points, cell with vacuum) to 86 s (162 atoms, 4 k-points, cell with vacuum) on 16 vCPUs (AMD EPYC), summing to 9.2 min.", "r²SCAN relaxation in a fixed cell, 6 runs (cell with vacuum): from 43 s (54 atoms, 6 k-points, 11 steps) to 2.1 min (108 atoms, 6 k-points, 9 steps) on 16 vCPUs (AMD EPYC), summing to 8.8 min.", "r²SCAN single point with band energies, 4 runs: from 17 s (54 atoms, 12 k-points, bands at 1 k-point) to 4.5 min (108 atoms, 8 k-points, bands at 18 k-points, cell with vacuum) on 16 vCPUs (AMD EPYC), summing to 12 min.", "HSE06 single point with band energies (54 atoms, 5 k-points, bands at 4 k-points): 63 s on 32 vCPUs (AMD EPYC).", "HSE06 single point, 3 runs (3 k-points, cell with vacuum): from 63 s (54 atoms) to 7.1 min (108 atoms) on 16 vCPUs (AMD EPYC), summing to 11 min.", "Together these used 19 vCPU-hours.", "These runs were for 3 cuts of its faces together."]}}